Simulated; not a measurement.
{"formula": "RbAsIF3", "space_group": "P-1", "property": "effective masses", "method": {"name": "r²SCAN without spin–orbit coupling or phonons, as the bare bands' conductivity masses, averaged over each edge's carriers at 300 K", "program": "The DFT code and BoltzTraP2 26.3.1", "known_error": "We have no test on bands as narrow as its holes', whose masses depend strongly on the functional, and whose real carriers often hop as small polarons, while in our tests the electrons' masses of 12 semiconductors were 8% off HSE06's."}, "notes": ["A carrier's mass is the harmonic mean over directions.", "The distance to the next band is the least at one k-point, among the states within 0.1 eV of the edge.", "Spin–orbit coupling on its heavy atoms can change the masses markedly.", "Coordinates of k are in the reciprocal axes of the conventional cell.", "The remaining notes are on the crystal's structure and ground state.", "The gap of a halide in r²SCAN is typically 25 to 35% too narrow, by our tests.", "With spin–orbit coupling a gap in r²SCAN is usually too narrow, so it needn't be nearer the real one than the gap without."], "caution": "The crystal's structure or ground state is in some doubt; see the notes after the results.", "values": {"electron_mass_mₑ": 1.8, "electron_masses_by_direction_mₑ": {"at 15° from [11−1]": 1.1, "at 20° from [1−10]": 2.6, "at 19° from [101]": 2.7}, "electron_density_of_states_mass_mₑ": 3.1, "effective_density_of_conduction_states_at_300_K_per_cm3": 1.4e+20, "conduction_bottom_at": "near k = (0.02, 0.56, 0.15)", "distance_to_the_next_conduction_band_eV": 0.0, "hole_mass_mₑ": 5.5, "hole_masses_by_direction_mₑ": {"at 19° from [1−10]": 2.3, "at 12° from [110]": 11, "at 10° from the normal to the ab plane": 40}, "hole_density_of_states_mass_mₑ": 8.2, "effective_density_of_valence_states_at_300_K_per_cm3": 5.9e+20, "valence_top_at": "near k = (0.02, 0.56, 0.15)", "distance_to_the_next_valence_band_eV": 0.24}, "structure": {"cell": {"a": 5.256, "b": 8.018, "c": 8.079, "alpha": 65.88, "beta": 79.46, "gamma": 73.3}, "sites": [["Rb", "2i", 0.1335, 0.1836, 0.1356], ["As", "2i", 0.3381, 0.5914, 0.2771], ["I", "2i", 0.2573, 0.1895, 0.6163], ["F", "2i", 0.1564, 0.5174, 0.1675], ["F", "2i", 0.335, 0.8011, 0.0762], ["F", "2i", 0.3602, 0.5267, 0.8067]], "relaxed_in": "r²SCAN", "starting_structure": "a calculated one from the Alexandria database"}, "ground_state": {"method": "r²SCAN", "program": "dft", "energy_above_hull_meV_per_atom": 0, "magnetic_order": "none"}, "notes_on_the_results": {"notes": ["The remaining notes are on the crystal's structure and ground state.", "The crystal's relaxation moved far from the starting structure."]}, "run_times": {"this_property": ["r²SCAN single point with band energies, 5 runs (12 atoms, 36 k-points): from 8 s (bands at 320 k-points) to 17 s (bands at 101 k-points) on 16 vCPUs, summing to 63 s.", "r²SCAN single point with band energies (12 atoms, 36 k-points, bands at 1 k-point): 12 s on 4 vCPUs (Intel Xeon).", "BoltzTraP2, band interpolation and Boltzmann transport (12 atoms, 6 bands, 637 irreducible k-points): 9 s on 4 vCPUs (Intel Xeon).", "Together these used 18 vCPU-minutes."]}}